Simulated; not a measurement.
{"formula": "K2AgF4", "space_group": "Cmce", "property": "dielectric response", "method": {"name": "PBEsol+U (U = 5 eV on Ag) perturbation theory, at 0 K, in its magnetic order", "program": "dft", "known_error": "In our tests of PBEsol on magnetic insulators, nearly all with a U, the electronic permittivity was typically 17% above the measured one (17 crystals, whose mean errors ran from 5 to 40%), and the static one typically 15% off, mostly too high, and at worst by about 43% (19, many measured at room temperature), but no tested crystal had a moment on a 4d or 5d metal."}, "notes": ["HSE06, or a U, can also open a gap in a crystal that is really a metal, and an insulator's response then doesn't apply to it.", "The indices and the reflectance, at normal incidence, hold well below the gap and above the vibrations, and the polarisability is by Clausius and Mossotti's relation. A single permittivity is a mean over directions, and the single index and the reflectance follow from the mean electronic permittivity. The principal indices are listed lowest first, and the birefringence is their spread.", "Tensors have x along a and y in the plane of a and b.", "The listed frequencies are harmonic, at Γ and transverse, with each degenerate set given once. Stability away from Γ wasn't calculated.", "The static permittivity is for a cell that keeps its shape, so it leaves out any part from a piezoelectric strain.", "The remaining notes are on the crystal's structure and ground state.", "A real form can lie above another if it is made at high pressure or temperature. DFT can also misrank two forms, as r²SCAN puts rutile above anatase, and hcp Co above bcc.", "Without a U, r²SCAN can turn an insulating oxide or halide with moments into a metal.", "r²SCAN can give a metal moments that are too large, or that the real one lacks, and can choose the wrong order."], "caution": "Some of these results are doubtful; see the notes after them.", "values": {"static_permittivity": 5.9, "electronic_permittivity": 2.54, "ionic_permittivity": 3.36, "refractive_index": 1.59, "principal_refractive_indices": [1.561, 1.587, 1.633], "birefringence": 0.072, "reflectance_below_the_gap": 0.052, "electronic_polarisability_Å3_per_formula_unit": 10.3, "static_permittivity_tensor": [[5.67, 0, -0.62], [0, 6.01, 0], [-0.62, 0, 6.02]], "electronic_permittivity_tensor": [[2.47, 0, -0.08], [0, 2.52, 0], [-0.08, 0, 2.64]], "born_charges_e": [{"site": "K", "mean": 1.19, "tensor": [[1.22, -0.12, 0.01], [0.07, 1.16, -0.05], [0.03, 0.08, 1.2]]}, {"site": "Ag", "mean": 1.88, "tensor": [[1.86, 0.23, -0.1], [0.12, 1.74, -0.34], [-0.03, -0.14, 2.03]]}, {"site": "F1", "mean": -1.08, "tensor": [[-0.69, 0.08, 0.27], [0.05, -1.19, -0.5], [0.2, -0.37, -1.38]]}, {"site": "F2", "mean": -1.04, "tensor": [[-1.46, -0.08, -0.23], [-0.11, -0.84, -0.13], [-0.23, -0.15, -0.83]]}], "infrared_active_frequencies_cm-1": [52, 77, 94, 110, 120, 127, 131, 139, 146, 161, 166, 182, 186, 188, 193, 196, 213, 387, 391, 395, 396], "permittivity_that_each_adds": [0.0, 0.04, 0.17, 0.28, 0.31, 0.01, 0.58, 0.05, 0.08, 0.05, 0.0, 0.09, 0.51, 0.26, 0.11, 0.26, 0.04, 0.25, 0.0, 0.11, 0.16], "other_optical_frequencies_cm-1": [78, 90, 90, 103, 111, 124, 127, 145, 156, 176, 178, 191, 192, 203, 292, 294, 377, 411], "highest_polar_longitudinal_frequency_cm-1": 448}, "structure": {"cell": {"a": 5.984, "b": 12.755, "c": 6.447}, "sites": [["K", "8f", 0, 0.1401, 0.4736], ["Ag", "4a", 0, 0, 0], ["F", "8e", 0.25, 0.48, 0.25], ["F", "8f", 0, 0.1642, 0.0634]], "relaxed_in": "r²SCAN", "starting_structure": "a measured one from the Crystallography Open Database"}, "ground_state": {"method": "r²SCAN", "program": "dft", "energy_above_hull_meV_per_atom": 20, "magnetic_order": "ferromagnetic", "kind_of_order_is_decided_in_this_method": false}, "notes_on_the_results": {"notes": ["Those differ slightly, which adds to the error of any difference between the runs, and can by itself fail a check.", "In r²SCAN the gap is under 0.3 eV, so the crystal was relaxed again in PBEsol+U, with a U of 5 eV on Ag. These results are for that crystal, and the structure that is given is the one from which it began. The new cell is 3.6% larger, with the space group P2_1/c, and its gap on the k-mesh is 1.43 eV. Any axes, sites and symmetries in these results are that group's.", "Of the 3.36 that the ions add to the mean permittivity, 0.58 comes from the vibration at 131 cm⁻¹ (kinetic energy 64% K, 20% Ag and 16% F), 0.51 from that at 186 cm⁻¹ (77% F and 16% Ag) and 0.31 from that at 120 cm⁻¹ (61% K and 34% Ag). The lowest vibration that adds 0.1 or more is at 94 cm⁻¹ (60% Ag, 27% K and 13% F), and adds 0.17. The polar vibrations' mean frequency, weighted by what each adds and taken over inverse squares, is 151 cm⁻¹. That leaves out those under 94 cm⁻¹, which together add only 0.04.", "The lowest optical vibration's kinetic energy is 36% K, 34% Ag and 30% F, and the highest one's 100% F.", "In PBEsol+U the crystal relaxed again into space group P2_1/c. So the given structure's own values may differ.", "The crystal has no gap in r²SCAN, and a separate run found one of 0.27 eV in HSE06.", "With so narrow a gap the electronic permittivity can be far off.", "The remaining notes are on the crystal's structure and ground state.", "The crystal lies 20 meV per atom above another structure of this formula, one from the Materials Project in space group P2_1/c.", "The magnetic order is undecided, since the lowest states are too close to rank with confidence."]}, "run_times": {"this_property": ["PBEsol+U single point (14 atoms, 36 k-points, spin-polarised): 32 s on 4 vCPUs (Intel Xeon).", "PBEsol+U search for the lowest filling of the orbitals, 3 runs (14 atoms, spin-polarised, light settings): from 8 s (12 k-points) to 3.6 min (3×3×3 k-mesh) on 4 vCPUs (Intel Xeon), summing to 4.7 min.", "PBEsol+U single point, 5 runs (14 atoms, spin-polarised): from 10 s (3×3×3 k-mesh, light settings) to 23 s (36 k-points) on 4 vCPUs (Intel Xeon), summing to 87 s.", "PBEsol+U single point (14 atoms, 150 k-points, spin-polarised): 21 s on 16 vCPUs (Intel Xeon).", "PBEsol+U relaxation, 3 runs (14 atoms, spin-polarised): from 15 s (72 k-points, 2 steps) to 37 s (96 k-points, 10 steps) on 16 vCPUs, summing to 68 s.", "PBEsol+U single point with band energies, 4 runs (14 atoms, 150 k-points, spin-polarised): from 14 s (bands at 92 k-points) to 37 s (bands at 27 k-points) on 16 vCPUs, summing to 89 s.", "PBEsol+U DFPT Γ-point phonons, permittivity and Born charges with their ground state (14 atoms, 72 k-points, further k-points of its own for the field's response, spin-polarised): 2.3 min on 16 vCPUs (Intel Xeon).", "Together these used 1.9 vCPU-hours."]}}